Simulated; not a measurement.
{"material": "amorphous Cu₇₅Zr₂₅", "nominal_atomic_percent": {"Cu": 75.0, "Zr": 25.0}, "how_its_cells_were_made": "The learned potential PET-MAD-S 1.6 cooled 6 melts of about 100 atoms (starting temperature 1700 to 1800 K) at 13 to 14 K/ps, with its pressure corrected to DFT's, to 45% of their starting temperature, and then to 300 K in a few ps. VASP, in r²SCAN at one k-point, without spin, then relaxed each glass's atoms and volume at 0 K. So fast a quench leaves more disorder than a real glass has, and the composition may really crystallise or unmix.", "cell": "Number 3 of 6. One cell's values scatter about the glass's.", "atoms_in_the_cell": {"Cu": 74, "Zr": 25}, "structure": {"method": "A learned potential's quench, relaxed in r²SCAN by VASP.", "cubic_cell_side_angstrom": 11.275, "positions_angstrom": {"Cu": [[4.26, 10.21, 10.78], [10.03, 0.09, 1.5], [0.32, 3.9, 5.16], [9.46, 2.38, 5.37], [2.2, 4.78, 1.32], [8.03, 9.86, 4.82], [4.71, 0.41, 7.5], [4.12, 10.38, 3.48], [5.82, 10.1, 5.85], [3.36, 7.83, 8.35], [8.3, 10.27, 7.69], [10.88, 10.02, 8.57], [9.72, 11.17, 5.85], [9.89, 5.78, 9.82], [2.66, 4.58, 5.99], [2.98, 1.28, 3.05], [1.22, 3.18, 2.98], [10.48, 9.87, 3.82], [9.31, 3.61, 11.22], [2.99, 8.21, 3.6], [5.68, 6.83, 9.09], [6.66, 8.47, 10.91], [3.77, 6.41, 2.28], [1.13, 8.29, 7.54], [8.23, 4.11, 1.88], [1.66, 10.32, 3.88], [2.75, 2.44, 5.2], [2.85, 3.52, 10.4], [3.35, 3.13, 8.0], [0.72, 10.49, 6.44], [7.34, 0.74, 9.05], [3.77, 2.83, 1.25], [7.47, 3.82, 6.18], [9.77, 1.47, 10.46], [3.36, 5.57, 9.32], [0.89, 8.33, 4.96], [10.9, 3.61, 9.31], [5.36, 4.17, 9.58], [4.55, 5.09, 0.38], [5.01, 7.7, 6.54], [2.6, 0.89, 0.15], [1.44, 7.27, 1.43], [5.37, 2.13, 2.99], [6.42, 11.18, 3.45], [2.4, 0.92, 7.03], [4.55, 0.87, 5.08], [6.75, 6.03, 5.25], [0.89, 0.66, 2.12], [4.27, 6.03, 4.68], [3.5, 3.95, 3.45], [0.37, 11.09, 10.84], [1.53, 1.74, 9.29], [8.24, 8.07, 9.05], [5.25, 3.25, 5.17], [8.9, 0.58, 3.65], [10.1, 2.63, 2.69], [10.87, 6.29, 5.73], [6.18, 3.28, 0.49], [4.78, 0.53, 1.37], [7.3, 8.25, 6.6], [5.28, 9.44, 1.56], [7.56, 2.68, 3.83], [6.54, 10.88, 11.17], [2.61, 7.02, 6.08], [10.57, 7.4, 3.22], [10.01, 4.05, 7.03], [1.14, 5.38, 10.54], [5.71, 2.59, 7.63], [10.84, 9.03, 1.28], [9.06, 7.67, 0.11], [8.57, 7.52, 4.52], [1.04, 2.91, 7.21], [5.89, 7.13, 1.44], [8.13, 6.59, 2.3]], "Zr": [[9.02, 10.26, 10.43], [4.8, 1.53, 10.02], [10.51, 5.59, 1.26], [9.97, 8.6, 6.55], [7.93, 3.28, 9.0], [0.6, 2.65, 0.42], [10.3, 1.31, 7.92], [7.81, 1.45, 1.28], [9.19, 4.89, 4.28], [3.24, 9.7, 6.02], [3.65, 7.55, 11.02], [5.04, 5.12, 7.12], [5.73, 9.51, 8.59], [5.85, 8.18, 3.97], [8.3, 5.98, 7.53], [1.51, 5.86, 3.75], [7.21, 1.05, 6.06], [1.0, 5.57, 7.88], [7.31, 5.68, 10.92], [2.3, 10.36, 9.06], [5.95, 4.85, 2.88], [8.15, 9.39, 2.1], [0.31, 7.99, 10.17], [0.43, 1.23, 4.71], [2.29, 9.79, 1.36]]}}, "density": {"method": "The volume that VASP's r²SCAN gave after the learned potential's quench.", "known_error": "Against 31 measured amorphous metals it was 3% high on average, and its root-mean-square error in a change was 9%.", "g_per_cm3": 8.09}, "resistivity": {"method": "Calculated by the Kubo–Greenwood formula, in r²SCAN without spin, by our plane-wave PAW DFT code, at 500 eV on a shifted 3×3×3 mesh. The formula's delta function is broadened to a half-width of 0.1 eV at 1/e of its height. The conductivity is averaged over the axes. The structure is VASP's relaxed one, with no thermal motion, so the temperature enters only by the Fermi function. Spin–orbit coupling, localisation beyond the cell, and a real sample's impurities, voids and surfaces are left out.", "known_error": "It narrowly missed our bar on 93 measured amorphous metals with under 40% of Mn, Fe and Co. It was about 10% low on average, and the root-mean-square error of the logarithm was 26% (32% among films), against 53% for one constant. By a split made afterwards, the 71 that are based on transition metals give 21% against 28%, with 83% of clearly different pairs in the right order, where our bar is 85%. All ten that measure over 300 µΩ cm came out at 0.4 to 0.7 of that. Only one of the 93 held nitrogen, and none was a boride or phosphide of an early transition metal.", "at_300_k_microohm_cm": 163.0, "at_other_broadenings_microohm_cm": {"0.05 eV": 172.0, "0.2 eV": 156.0, "0.4 eV": 151.0}, "notes_on_the_results": {"cautions": ["Among the checked alloys that were calculated at 100 to 200 µΩ cm, one constant did as well as this method (22%), so a small difference from another such alloy may not be real."]}}, "density_of_states": {"method": "Our sums over the same levels, in r²SCAN without spin, by our plane-wave PAW DFT code, each broadened by exp(−x²/s²) with s = 0.15 eV, and counting both spins.", "known_error": "It wasn't checked against measurements. A measured Sommerfeld coefficient is larger than the bare one, by the electrons' coupling to vibrations and spins.", "at_the_fermi_level_per_ev_and_atom": 0.55}, "run_times": ["r²SCAN ground state and Kubo–Greenwood sums in our DFT code (99 atoms): 296 s on 16 vCPUs (AMD EPYC)."]}